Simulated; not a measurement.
{"material": "amorphous Fe₄₉Co₂₇B₁₄Al₁₀", "nominal_atomic_percent": {"Al": 10.0, "B": 14.0, "Co": 27.0, "Fe": 49.0}, "how_its_cells_were_made": "The learned potential PET-OMat-S 1.0 cooled 4 melts of about 100 atoms (starting temperature 2700 to 3000 K) at 73 to 82 K/ps, with its pressure corrected to DFT's, to 45% of their starting temperature, and then to 300 K in a few ps. VASP, in r²SCAN at one k-point, with collinear spin from a ferromagnetic start, then relaxed each glass's atoms and volume at 0 K. So fast a quench leaves more disorder than a real glass has, and the composition may really crystallise or unmix.", "cell": "Number 4 of 4. One cell's values scatter about the glass's.", "atoms_in_the_cell": {"Al": 10, "B": 14, "Co": 28, "Fe": 50}, "structure": {"method": "A learned potential's quench, relaxed in r²SCAN by VASP.", "cubic_cell_side_angstrom": 10.373, "positions_angstrom": {"Al": [[9.08, 9.85, 3.96], [10.21, 8.02, 2.3], [0.35, 0.84, 9.89], [3.59, 10.34, 2.35], [9.59, 4.39, 4.69], [9.79, 7.34, 5.34], [1.94, 7.79, 6.51], [5.75, 9.34, 3.56], [4.55, 1.25, 0.41], [1.87, 4.17, 1.18]], "B": [[2.61, 4.28, 6.8], [4.83, 4.61, 3.36], [4.15, 2.14, 8.62], [3.59, 7.18, 0.43], [10.12, 9.5, 7.06], [6.96, 10.17, 9.23], [3.2, 6.88, 4.74], [5.9, 4.08, 6.19], [2.31, 1.63, 3.26], [9.04, 6.5, 9.62], [8.44, 2.66, 1.38], [6.82, 7.03, 2.9], [7.84, 7.37, 6.94], [5.76, 8.92, 9.67]], "Co": [[1.49, 7.63, 3.98], [4.3, 5.16, 5.38], [3.86, 8.7, 7.96], [3.48, 6.18, 7.33], [7.77, 8.62, 2.33], [7.04, 0.96, 4.82], [3.9, 9.19, 0.04], [0.83, 1.05, 7.48], [1.25, 10.18, 3.11], [2.9, 2.22, 7.01], [7.3, 0.92, 7.55], [1.76, 6.72, 1.24], [5.46, 3.05, 4.48], [5.61, 1.36, 2.79], [9.57, 2.03, 4.11], [9.25, 9.81, 1.02], [10.28, 8.05, 10.19], [5.49, 10.02, 6.14], [6.5, 8.58, 7.79], [6.65, 5.13, 4.51], [7.75, 8.35, 10.04], [3.93, 3.39, 10.27], [7.39, 6.35, 8.69], [8.3, 5.59, 6.28], [9.24, 2.35, 8.27], [1.53, 1.36, 5.1], [2.91, 10.28, 6.66], [5.07, 0.24, 8.54]], "Fe": [[5.98, 6.07, 6.92], [3.36, 7.9, 2.4], [4.98, 6.74, 3.61], [3.03, 3.25, 4.89], [7.79, 2.99, 5.87], [1.67, 9.36, 0.81], [8.12, 4.24, 10.24], [8.98, 9.95, 8.63], [2.85, 5.35, 3.28], [3.79, 2.94, 2.44], [1.62, 5.42, 5.35], [6.18, 2.33, 9.21], [0.36, 5.55, 10.11], [5.83, 4.92, 9.92], [2.73, 0.7, 9.13], [10.16, 3.14, 0.09], [8.36, 6.5, 1.16], [6.34, 2.91, 1.19], [8.26, 9.3, 6.32], [6.59, 5.15, 2.08], [9.37, 1.01, 6.13], [5.33, 2.06, 6.69], [1.18, 5.6, 7.72], [0.72, 9.6, 5.37], [7.12, 7.68, 4.96], [3.03, 5.38, 9.62], [1.23, 9.35, 8.42], [4.28, 5.38, 1.39], [2.09, 1.65, 1.11], [5.68, 7.56, 1.16], [4.13, 1.0, 4.68], [4.73, 7.8, 5.88], [3.24, 9.13, 4.57], [8.56, 6.22, 3.51], [1.71, 3.26, 8.87], [6.38, 10.11, 0.93], [0.51, 5.76, 3.02], [7.8, 0.91, 2.42], [9.43, 4.68, 8.2], [8.19, 1.32, 10.25], [2.14, 7.45, 9.21], [9.44, 4.24, 2.1], [4.46, 4.08, 7.87], [7.6, 3.17, 3.37], [4.91, 6.99, 9.18], [7.08, 3.99, 7.91], [10.19, 1.44, 1.92], [9.79, 7.48, 7.92], [0.6, 3.29, 6.46], [1.13, 3.36, 3.43]]}}, "density": {"method": "The volume that VASP's r²SCAN gave after the learned potential's quench.", "known_error": "Against 31 measured amorphous metals it was 3% high on average, and its root-mean-square error in a change was 9%.", "g_per_cm3": 7.24}}